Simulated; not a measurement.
{"formula": "TlFe3Te3", "space_group": "P2_1/m", "property": "magnetic moments under pressure", "method": {"name": "r²SCAN, from cells of slightly less and more volume with the shape and atoms relaxed, at 0 K", "program": "dft", "known_error": "In our tests of r²SCAN on three strongly magnetic metals, the net moment's fall with pressure was within 12% of the measured one in two of them, but three times too small in YFe₂, and in 29 crystals whose d ln m/d ln V was 1 or more, another meta-GGA found no magnetic order in half, and typically differed by a factor of two in the rest."}, "notes": ["The values leave out spin–orbit coupling.", "The remaining notes are on the crystal's structure and ground state.", "r²SCAN can give a metal moments that are too large, or that the real one lacks, and can choose the wrong order.", "r²SCAN puts the magnetic metals Cr, Fe and Co too low in energy beside many of their compounds, so this crystal's energy above the hull may be too high."], "caution": "The crystal's structure or ground state is in some doubt; see the notes after the results.", "values": {"log_moment_slope_with_log_volume": 0.2, "hydrostatic_bulk_modulus_GPa": 29.5}, "structure": {"cell": {"a": 9.522, "b": 4.287, "c": 9.547, "beta": 119.01}, "sites": [["Tl", "2e", 0.1663, 0.25, 0.3251], ["Fe", "2e", 0.3878, 0.25, 0.0166], ["Fe", "2e", 0.4639, 0.25, 0.8071], ["Fe", "2e", 0.6801, 0.25, 0.1701], ["Te", "2e", 0.1393, 0.25, 0.6809], ["Te", "2e", 0.5503, 0.25, 0.3683], ["Te", "2e", 0.7861, 0.25, 0.9568]], "relaxed_in": "r²SCAN", "starting_structure": "a measured one from the Crystallography Open Database"}, "ground_state": {"method": "r²SCAN", "program": "dft", "energy_above_hull_meV_per_atom": 46, "magnetic_order": "ferromagnetic"}, "notes_on_the_results": {"notes": ["With 2% less and more volume (steps of 0.02 in ln V), and the shape and atoms relaxed, in the same magnetic order, the pressure changes by +0.64 and −0.54 GPa, which is a bulk modulus of 29.5 GPa. Each 1% of volume changes a by 0.52%, b by 0.18% and c by 0.37%, and the angles too.", "The integral of the spin density's size, which is 1.39 μB per atom, changes by −0.44% when squeezed and by +0.35% when stretched, so d ln m/d ln V is 0.20. The net moment changes by −0.038 and +0.028 μB per formula unit.", "The remaining notes are on the crystal's structure and ground state.", "Its volume ends 7% larger than in the measured structure from which it began, which is beyond the usual error.", "The crystal's relaxation began in space group P6_3/m with 14 atoms in the primitive cell, and didn't keep that symmetry."]}, "run_times": {"this_property": ["r²SCAN relaxation in a fixed cell, 11 runs (28 atoms, 150 k-points, spin-polarised): from 4.2 min (3 steps) to 6.9 min (6 steps) on 16 vCPUs (AMD EPYC), summing to 58 min."]}}